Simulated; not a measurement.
{"formula": "Cs8ZrMo6O24", "space_group": "C2/m", "property": "effective masses", "method": {"name": "r²SCAN without spin–orbit coupling or phonons, as the bare bands' conductivity masses, averaged over each edge's carriers at 300 K", "program": "The DFT code and BoltzTraP2 26.3.1"}, "notes": ["A carrier's mass is the harmonic mean over directions.", "The distance to the next band is the least at one k-point, among the states within 0.1 eV of the edge.", "A density-of-states mass gives the effective density of states at 300 K, and can lie under the conductivity mass where a band isn't parabolic.", "Values are capped at 50 mₑ. A heavier mass is only rough, and the interpolation's noise can make it far too light.", "Coordinates of k are in the reciprocal axes of the conventional cell.", "The remaining notes are on the crystal's structure and ground state.", "In a wide-gap oxide of Ti, V, Nb, Ta, Mo or W, the gap in r²SCAN is typically 0 to 15% below the measured edge of absorption, by our tests."], "caution": "Some of these results are doubtful; see the notes after them.", "structure": {"cell": {"a": 10.401, "b": 19.494, "c": 8.353, "beta": 108.85}, "sites": [["Cs", "4g", 0, 0.3358, 0], ["Cs", "4i", 0.2115, 0, 0.1477], ["Cs", "8j", 0.1916, 0.327, 0.6108], ["Zr", "2c", 0, 0, 0.5], ["Mo", "4i", 0.3802, 0, 0.7037], ["Mo", "8j", 0.1013, 0.154, 0.7821], ["O", "4i", 0.2112, 0, 0.5382], ["O", "4i", 0.353, 0, 0.8984], ["O", "8j", 0.0091, 0.2242, 0.2738], ["O", "8j", 0.0138, 0.0746, 0.6863], ["O", "8j", 0.0242, 0.4277, 0.312], ["O", "8j", 0.1693, 0.1459, 0.0026], ["O", "8j", 0.2342, 0.171, 0.704]], "relaxed_in": "r²SCAN", "starting_structure": "a measured one from the Crystallography Open Database"}, "values": {"electron_mass_mₑ": 13, "electron_masses_by_direction_mₑ": {"at 13° from the normal to the bc plane": 5.9, "at 13° from c": 22, "along b": "over 50"}, "electron_density_of_states_mass_mₑ": 13, "effective_density_of_conduction_states_at_300_K_per_cm3": 1.1e+21, "conduction_bottom_at": "zone-boundary point k = (0.5, 0.5, 0)", "distance_to_the_next_conduction_band_eV": 0.01, "hole_mass_mₑ": "over 50", "hole_masses_by_direction_mₑ": {"at 4° from c": 33, "along b": "over 50", "at 4° from the normal to the bc plane": "over 50"}, "hole_density_of_states_mass_mₑ": 13, "effective_density_of_valence_states_at_300_K_per_cm3": 1.1e+21, "valence_top_at": "zone-boundary point k = (0, 1, 0)", "distance_to_the_next_valence_band_eV": 0.06}, "ground_state": {"method": "r²SCAN", "program": "dft", "energy_above_hull_meV_per_atom": 0, "magnetic_order": "none"}, "notes_on_the_results": {"notes": ["Electrons, whose edge lies at the zone-boundary point k = (0.5, 0.5, 0): 5.89 mₑ at 13° from the normal to the bc plane, 22.0 at 13° from c and 89 along b, with a harmonic mean of 13.2. Their density-of-states mass, with all bands and valleys, is 12.5 mₑ. At the edge's own wavevector, the next band lies 0.07 eV higher. Among the states within 0.1 eV of the edge, that vertical distance falls to about 0.01 eV.", "Holes, whose edge lies at the zone-boundary point k = (0, 1, 0): 32.7 mₑ at 4° from c, 69 along b and 110 at 4° from the normal to the bc plane, with a harmonic mean of 55. Their density-of-states mass, with all bands and valleys, is 12.7 mₑ. At the edge's own wavevector, the next band lies 0.09 eV lower. Among the states within 0.1 eV of the edge, that vertical distance falls to about 0.06 eV."], "on_the_method": {"known_error": "We have no test on bands as narrow as its electrons' and holes', whose masses depend strongly on the functional, and whose real carriers often hop as small polarons."}}, "run_times": {"this_property": ["r²SCAN single point with band energies, 4 runs (39 atoms, 12 k-points): from 19 s (bands at 27 k-points) to 2.0 min (bands at 320 k-points) on 16 vCPUs (AMD EPYC), summing to 5.3 min.", "r²SCAN single point with band energies (39 atoms, 12 k-points, bands at 1 k-point): 19 s on 4 vCPUs (AMD EPYC).", "BoltzTraP2, band interpolation and Boltzmann transport (39 atoms, 21 bands, 143 irreducible k-points): 5 s on 4 vCPUs (AMD EPYC).", "Together these used 87 vCPU-minutes."]}}